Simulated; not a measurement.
{"formula": "NaHf2Te4", "space_group": "P2/m", "property": "Bader charges", "method": {"name": "r²SCAN+rVV10, with Bader's analysis of the density", "program": "our DFT code", "known_error": "In our tests on over 100 crystals, our DFT code's and VASP's mean charges of an element differed by 0.01 e in the median, and by about 0.3 e at most, in perchlorates, where our DFT code's match a calculation with all the electrons."}, "notes": ["Sites are numbered by element in the order of the structure's list, and are given only where an element's atoms differ by 0.05 e or more.", "A Bader charge is not an oxidation state: in a salt it's usually smaller, and in an alloy it also counts how the atoms share the space.", "Our own script averages the atoms' charges, and gives any maximum of the density on a bond between two like atoms of a non-metal or metalloid to those atoms.", "Electrons between the atoms, as in an electride, count as an atom's unless the density has a maximum there.", "The values leave out spin–orbit coupling."], "structure": {"cell": {"a": 6.925, "b": 4.01, "c": 7.673, "beta": 90.05}, "sites": [["Na", "1a", 0, 0, 0], ["Hf", "1c", 0, 0, 0.5], ["Hf", "1h", 0.5, 0.5, 0.5], ["Te", "2m", 0.3361, 0, 0.2735], ["Te", "2n", 0.17, 0.5, 0.7271]], "relaxed_in": "r²SCAN+rVV10", "starting_structure": "a calculated one from the Alexandria database"}, "values": {"mean_charges_e": {"Na": 0.85, "Hf": 1.76, "Te": -1.09}, "charges_of_unlike_sites_e": {"Te1": -1.05, "Te2": -1.13}, "mean_basin_volumes_Å3": {"Na": 9.7, "Hf": 15.2, "Te": 43.0}}, "ground_state": {"method": "r²SCAN+rVV10", "program": "our DFT code", "energy_above_hull_meV_per_atom": 0, "magnetic_order": "none"}, "repeats": [{"of": "Bader's analysis", "report": ["The program critic2 divided VASP's r²SCAN+rVV10 density of our DFT code's structure among the atoms by Bader's method.", "Bader charges, in e, as each element's mean: Na +0.84, Hf +1.71 and Te −1.07.", "Where an element's atoms differ, their charges by site are: Te1 −1.03 and Te2 −1.11."]}], "run_times": {"this_property": ["Our DFT code, r²SCAN+rVV10 single point with Bader charges (7 atoms, 420 k-points): 13 s on 16 vCPUs (Intel Xeon)."]}}